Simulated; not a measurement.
{"formula": "PtGaCrO6", "space_group": "P4_2nm", "property": "magnetocrystalline anisotropy and orbital moments", "method": {"name": "r²SCAN with spin–orbit coupling, by second variation with a local stand-in for r²SCAN's exchange–correlation kernel in the spins' response", "program": "dft", "known_error": "On 20 ferromagnetic metals in our tests, given their measured structures and orders, it had the measured easy direction for 15 and the anisotropy constant within a factor of two for 10, but another order can reverse its sign."}, "notes": ["The finest k-mesh has 1,728 points, with 106 empty bands and a smearing of 0.1 eV.", "An element's sites are numbered as they come in the structure.", "The remaining notes are on the crystal's structure and ground state.", "Without a U, r²SCAN can turn an insulating oxide or halide with moments into a metal.", "r²SCAN can give a metal moments that are too large, or that the real one lacks, and can choose the wrong order."], "structure": {"cell": {"a": 4.47, "c": 9.033}, "sites": [["Pt", "2a", 0, 0, 0], ["Ga", "2a", 0, 0, 0.3331], ["Cr", "2a", 0, 0, 0.6648], ["O", "4c", 0.1914, 0.1914, 0.8257], ["O", "4c", 0.1909, 0.1909, 0.5034], ["O", "4c", 0.2016, 0.2016, 0.1682]], "relaxed_in": "r²SCAN", "starting_structure": "a calculated one from the Alexandria database"}, "values": {"anisotropy_constant_MJ_per_m3": null}, "ground_state": {"method": "r²SCAN", "program": "dft", "energy_above_hull_meV_per_atom": 37, "magnetic_order": "ferromagnetic"}, "notes_on_the_results": {"notes": ["None of the figures below is given as a value, since it is an oxide or a halide that comes out as a metal, which is often false and then spoils the anisotropy.", "Spin–orbit coupling is added to the collinear state by second variation. In r²SCAN the spin moments within atomic spheres are Pt −0.18, Cr 1.53, O1 −0.08, O2 −0.11, O3 −0.10 μB. The net spin moment gives μ₀M = 0.13 T.", "The easy axis comes out as c. Spins at right angles to it, along a, cost 1.48 meV per magnetic atom more, so K = 2.64 MJ/m³, to within about 0.09 from the k-points and their smearing.", "Orbital moments within atomic spheres, in second variation, with the spins along c and then along a, and positive where parallel to the atom's spin: Pt 0.040 and 0.027; Cr −0.040 and −0.040; O1 0.006 and 0.004; O2 0.012 and 0.006; O3 0.007 and 0.005 μB.", "The remaining notes are on the crystal's structure and ground state.", "Spin–orbit coupling takes the ground state's density of states at the Fermi level from 0.08 to 0.10 per eV per atom."]}, "run_times": {"this_property": ["r²SCAN single point with force-theorem magnetic anisotropy, 2 runs (18 atoms, 216 k-points, spin-polarised): 56 s and 2.3 min (1,728-point k-mesh for the non-self-consistent bands) on 16 vCPUs (AMD EPYC).", "pymatgen, Ewald sums of magnetic dipoles: 1 s on 4 vCPUs (Intel Xeon).", "Together these used 52 vCPU-minutes."]}}